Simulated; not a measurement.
{"formula": "Mo3Al2C", "space_group": "P4_132", "property": "electron–phonon coupling and superconductivity", "method": {"name": "An attempt at harmonic phonons and their coupling to the electrons by linear response in r²SCAN, without spin–orbit coupling", "program": "dft", "known_error": "In our tests, several metals that have been made had an imaginary phonon in PBEsol, and of the 48 that didn't, three had one in r²SCAN."}, "structure": {"cell": {"a": 6.853}, "sites": [["Mo", "12d", 0.125, 0.2015, 0.4515], ["Al", "8c", 0.0668, 0.0668, 0.0668], ["C", "4a", 0.375, 0.375, 0.375]], "relaxed_in": "r²SCAN", "starting_structure": "a calculated one from the Materials Project"}, "values": {"electron_phonon_coupling_lambda": null, "superconducting_temperature_K": null}, "measured": ["The measured electron–phonon coupling is about 0.8, from the critical temperature, with μ* taken as 0.13, by McMillan's formula, on a polycrystal (Bauer et al., arXiv:1007.0420, 2010).", "The measured superconducting critical temperature is 9.2 K, at the onset, by electrical resistivity, on a polycrystal (Karki et al., arXiv:1007.0160, 2010).", "The measured Sommerfeld coefficient is 18.65 mJ/K² per mole of formula units, above 5.5 K, by relaxation calorimetry, on a polycrystal (Karki et al., arXiv:1007.0160, 2010).", "The coupling isn't measured directly. It is fitted to a tunnelling spectrum, or worked out from the critical temperature with an assumed Coulomb repulsion.", "A measured coefficient includes the enhancement of the electrons' mass by phonons and by spin fluctuations."], "ground_state": {"method": "r²SCAN", "program": "dft", "energy_above_hull_meV_per_atom": 61, "magnetic_order": "none"}, "notes_on_the_results": {"notes": ["No value is given. In r²SCAN it has an imaginary harmonic phonon, of 7.2i meV at Γ. The crystal may distort, or be held by its atoms' own motion, or the functional may be wrong. Over the three modes of that frequency, Mo has 60% of the atoms' mean square displacement and C 38%. Of the mean square motion between Mo and its nearest neighbours (C), 9% is along the bonds and the rest across them. The run stops at the first phonon past about 2.5i meV, so any that it hadn't reached may be more strongly imaginary."]}, "run_times": {"this_property": ["r²SCAN single point, 2 runs (24 atoms): 10 s (32 k-points) and 24 s (250 k-points) on 4 vCPUs (AMD EPYC).", "r²SCAN relaxation (24 atoms, 128 k-points, 3 steps): 11 s on 16 vCPUs (AMD EPYC).", "r²SCAN DFPT electron–phonon coupling with its ground state, Boltzmann resistivity and Eliashberg equations, stopped early after an imaginary phonon (24 atoms, 108 k-points, 4-point q-mesh): 4.8 min on 60 vCPUs (Intel Xeon).", "Together these used 4.9 vCPU-hours."]}}